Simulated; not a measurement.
{"formula": "Ni2IrCu", "space_group": "Cmmm", "property": "Bader charges", "method": {"name": "r²SCAN, with Bader's analysis of the density", "program": "our DFT code", "known_error": "In our tests on over 100 crystals, our DFT code's and VASP's mean charges of an element differed by 0.01 e in the median, and by about 0.3 e at most, in perchlorates, where our DFT code's match a calculation with all the electrons."}, "notes": ["A Bader charge is not an oxidation state: in a salt it's usually smaller, and in an alloy it also counts how the atoms share the space.", "Our own script averages the atoms' charges, and gives any maximum of the density on a bond between two like atoms of a non-metal or metalloid to those atoms.", "Electrons between the atoms, as in an electride, count as an atom's unless the density has a maximum there.", "The values leave out spin–orbit coupling.", "The remaining notes are on the crystal's structure and ground state.", "r²SCAN can give a metal moments that are too large, or that the real one lacks, and can choose the wrong order."], "structure": {"cell": {"a": 5.128, "b": 7.179, "c": 2.568}, "sites": [["Ni", "4e", 0.25, 0.25, 0], ["Ir", "2c", 0.5, 0, 0.5], ["Cu", "2d", 0, 0, 0.5]], "relaxed_in": "r²SCAN", "starting_structure": "a calculated one from the Alexandria database"}, "values": {"mean_charges_e": {"Ni": 0.15, "Ir": -0.48, "Cu": 0.18}, "mean_basin_volumes_Å3": {"Ni": 10.4, "Ir": 15.9, "Cu": 10.6}}, "ground_state": {"method": "r²SCAN", "program": "our DFT code", "energy_above_hull_meV_per_atom": 43, "magnetic_order": "ferromagnetic"}, "run_times": {"this_property": ["Our DFT code, r²SCAN single point with Bader charges (4 atoms, 4,394 k-points, spin-polarised): 59 s on 16 vCPUs (AMD EPYC)."]}}